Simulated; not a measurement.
{"film": "amorphous In–Ga–Zn oxide (In:Ga:Zn = 2:1:3)", "defect": "an oxygen vacancy", "method": "Plane-wave PAW DFT in VASP 6.6.1, with the potentials In_d, Ga_d_GW, Zn, O and H, at 450 eV, in a periodic amorphous cell of about 72 metal atoms, made self-consistent at the one k-point (¼, ¼, ¼). Each run begins with a rough one in PBEsol, which in a charged cell gives a BRMIX warning, as it starts from neutral atoms. Every run is a single point at a structure that r²SCAN relaxed in our DFT code, in a cell that a learned potential had quenched. A defect's structure is a minimum from a search about one site. It needn't be the lowest there, nor its charge the stable one. The cell has one defect for about 100 O, and a uniform background cancels any charge. Its O are matched to the perfect film's by the least movement, which also names any vacant site, and a distance from the defect is from the nearest of that site and its H. r²SCAN and LAK are meta-GGAs, and HSE06 is a screened hybrid. A hyperfine coupling, as ESR or ENDOR sees it, is between the cell's one unpaired electron and a nucleus, with the atoms at rest, scalar relativity and no spin–orbit coupling. It has an isotropic (Fermi contact) part and a dipolar one, and its principal values include both. The core's polarisation is included for O, and left out for the metals. The nuclear g-factors are 5.586 for ¹H, −0.758 for ¹⁷O, 1.231 for ¹¹⁵In, 1.344 for ⁶⁹Ga and 0.350 for ⁶⁷Zn, from PySCF's table. An atom's spin is that within its own sphere, so the atoms' spins add up to less than one, and H's small sphere holds only about 37% of a neutral H atom's. The spread is the share of the atoms over which the spin lies, by the participation ratio of their spins' sizes. The pattern's standard deviation is that in field of all the ESR lines together, resolved splittings included, from the couplings of all the cell's In, Ga and H, taken as those isotopes, over all directions, at a g of 2 and in a much greater field. It isn't one line's width, and where one nucleus gives most of it, ESR may see separate lines. In, Ga and Zn count as bonded to O within 2.65, 2.35 and 2.5 Å, and to H within 2.45, 2.2 and 2.25, and H to O within 1.3.", "film's_making": "The film is modelled by 7 cubic, periodic and stoichiometric cells of 162 atoms, with no surface and no hydrogen of their own. A learned potential cooled each from a melt, at 10 K/ps from 1,900 to 700 K, at no pressure. 3 more of this film's cells were dropped for beginning to crystallise. r²SCAN relaxed the cells to zero pressure, though a cube keeps a shear stress of about 1 GPa, and aged them: it put a vacancy (neutral, and +2) or a proton at each O, or a hydride beside each metal atom, relaxed, undid that and relaxed again, and kept any form that was over 0.04 eV lower with no O–O or metal–metal bond. A wider search can still find lower ones. A sputtered or ALD film isn't made so, and its structure may differ.", "known_errors": "Such a form is almost never the stable one, and many sites have none. Of about 2,100, 99% lay over the mean of the two neighbouring charges in HSE06, and a neutral H atom by 1.7 to 3.2 eV. In eight small radicals in r²SCAN, each element's largest principal values were on average within 3% of those of PySCF with all electrons. In another, whose spin lies in a p orbital of O, r²SCAN's isotropic part there was 50% too large, and HSE06's 4%. At a Zn with spin in its d shell, the core's term that is left out can exceed the isotropic coupling. In six defects' cells in r²SCAN, four k-points moved the largest isotropic coupling by at most 3%, though in three the gap closed, so a larger cell, which wasn't tried, might not hold the electron so. LAK's and HSE06's values are at r²SCAN's structure, and would differ at their own. No second code has repeated a film.", "lab_check": "Against the largest principal values at ten nuclei, of interstitial Zn in ZnSe, H in CaF₂, muonium in MgO and the radicals ZnH, GaO and InO, HSE06's median miss was 5%, with eight within 30%, which passes our bars of 15% and three quarters. r²SCAN's was 5%, and LAK's 6%. But the only Ga and In among them, in GaO and InO, were 46 and 68% too small in HSE06, 30 and 44% in r²SCAN, and 10 and 12% in LAK. We found no measured coupling of a vacancy, or in a film.", "series": "Hyperfine couplings: oxygen vacancies in amorphous In–Ga–Zn oxide (In:Ga:Zn = 2:1:3)", "cell": {"name": "cell 5, site 88", "atoms_with_no_defect": "In24 Ga12 Zn36 O90", "side_Å": 12.71, "film's_density_g/cm³": 6.06}, "charge": "+1", "metals_about_the_vacant_site_in_the_perfect_film": "InZn2", "atoms_within_4_Å_of_the_defect_or_described_below,_by_their_numbers_in_this_cell,_xyz_in_Å": "the vacant site: 0.00 0.00 0.00; Zn 62: 1.22 0.44 -0.87; In 19: 0.75 -0.03 1.83; Zn 63: -2.52 0.02 -0.31; O 126: 2.33 0.96 0.67; O 150: 0.53 1.20 -2.45; O 77: 2.13 -1.20 -1.51; O 117: -2.44 -1.72 0.57; O 138: -2.33 1.95 -0.64; O 139: -0.69 -0.91 2.97; Zn 59: 0.79 -2.60 -1.80; O 89: 0.53 -3.25 0.10; O 98: -2.47 -0.15 -2.26; Zn 37: -1.41 1.77 -2.48; Zn 46: 2.88 -1.81 0.08; O 114: 2.62 -1.30 2.08; Ga 30: -1.35 -3.32 0.48; O 159: 0.43 1.56 3.26; Zn 64: -1.90 -1.95 -2.49; Ga 25: -1.66 3.44 0.25; O 160: -0.13 -1.88 -3.34; Zn 68: -2.52 -1.37 2.59; O 91: 0.12 3.93 0.23; Zn 36: 0.66 -0.15 -3.89; In 15: -0.34 -0.32 4.95; In 12: 4.41 -0.11 1.97", "about_this_form": ["This form is a minimum in r²SCAN, but not in HSE06. Relaxing it in HSE06 in our DFT code led to another structure, with a move of 0.5 Å. All values here, HSE06's included, are at r²SCAN's structure.", "A wider search in r²SCAN has since found a lower form at this site and charge.", "In r²SCAN this form's highest filled level lies over the conduction edge or within 0.6 eV of it, so in a larger cell the band may take its electrons."], "electrons": "one more than O²⁻, OH⁻, H⁻ and H₂ need", "energy_over_the_mean_of_the_two_neighbouring_charges'_forms_in_HSE06_in_dft,_which_is_positive_if_this_form_is_never_the_stable_one_eV": 0.9, "spin's_spread": {"r²SCAN": 0.053, "LAK": 0.051, "HSE06": 0.042}, "atom_with_the_most_spin_in_its_sphere": {"r²SCAN": "In 19", "LAK": "In 19", "HSE06": "In 19"}, "nuclei,_which_are_any_H_and_the_atoms_with_the_most_spin_or_contact_density": [{"nucleus": "¹¹⁵In of atom 19", "neighbours": "O at 2.03, 2.17, 2.20 and 2.27 Å; nearest metal Zn at 2.78 Å", "from_the_defect_Å": 1.98, "in_the_perfect_film": "O at 2.04, 2.04, 2.15, 2.20 and 2.26 Å; nearest metal In at 3.16 Å", "moved_from_there_Å": 0.08, "spin_in_s,_p_and_d": {"r²SCAN": "0.072 0.051 0.016", "LAK": "0.077 0.059 0.014", "HSE06": "0.089 0.054 0.017"}, "isotropic_coupling_MHz": {"r²SCAN": 2243, "LAK": 2257, "HSE06": 2504}, "principal_values_MHz": {"r²SCAN": [2181, 2189, 2359], "LAK": [2188, 2194, 2388], "HSE06": [2437, 2442, 2635]}}, {"nucleus": "¹⁷O of atom 126", "neighbours_(and_how_many_O_each_metal_has)": "Zn at 1.96 Å (3 O), Zn at 1.97 Å (4 O), In at 2.20 Å (4 O)", "from_the_defect_Å": 2.6, "in_the_perfect_film": "Zn at 1.98 Å (4 O), In at 2.15 Å (5 O), In at 2.20 Å (5 O), In at 2.27 Å (6 O)", "moved_from_there_Å": 0.85, "spin_in_s,_p_and_d": {"r²SCAN": "0.013 0.112 0.000", "LAK": "0.013 0.115 0.000", "HSE06": "0.014 0.117 0.000"}, "isotropic_coupling_MHz": {"r²SCAN": -116, "LAK": -119, "HSE06": -123}, "principal_values_MHz": {"r²SCAN": [-94, -94, -158], "LAK": [-99, -99, -159], "HSE06": [-99, -100, -168]}}, {"nucleus": "¹⁷O of atom 139", "neighbours_(and_how_many_O_each_metal_has)": "Zn at 1.92 Å (4 O), In at 2.03 Å (4 O), In at 2.09 Å (6 O)", "from_the_defect_Å": 3.18, "in_the_perfect_film": "Zn at 1.93 Å (4 O), In at 2.04 Å (5 O), In at 2.07 Å (6 O)", "moved_from_there_Å": 0.08, "spin_in_s,_p_and_d": {"r²SCAN": "0.006 0.070 0.000", "LAK": "0.006 0.075 0.000", "HSE06": "0.007 0.071 0.000"}, "isotropic_coupling_MHz": {"r²SCAN": -52.1, "LAK": -54.1, "HSE06": -53.7}, "principal_values_MHz": {"r²SCAN": [-38.4, -38.9, -79.1], "LAK": [-40.9, -41.0, -80.4], "HSE06": [-39.6, -40.1, -81.6]}}, {"nucleus": "⁶⁷Zn of atom 62", "neighbours": "O at 1.89, 1.96 and 1.99 Å; nearest metal In at 2.78 Å", "from_the_defect_Å": 1.56, "in_the_perfect_film": "O at 1.88, 1.99, 2.00 and 2.03 Å; nearest metal Zn at 2.76 Å", "moved_from_there_Å": 0.44, "spin_in_s,_p_and_d": {"r²SCAN": "0.014 0.023 0.018", "LAK": "0.014 0.024 0.018", "HSE06": "0.016 0.024 0.016"}, "isotropic_coupling_MHz": {"r²SCAN": 63.7, "LAK": 60.5, "HSE06": 67.1}, "principal_values_MHz": {"r²SCAN": [55.2, 60.4, 75.7], "LAK": [51.2, 56.2, 74.1], "HSE06": [58.7, 63.0, 79.4]}}, {"nucleus": "¹¹⁵In of atom 15", "neighbours": "O at 2.08, 2.09, 2.13, 2.14, 2.33 and 2.64 Å; nearest metal Ga at 3.02 Å", "from_the_defect_Å": 4.97, "in_the_perfect_film": "O at 2.07, 2.10, 2.16, 2.22, 2.29 and 2.48 Å; nearest metal Ga at 3.00 Å", "moved_from_there_Å": 0.06, "spin_in_s,_p_and_d": {"r²SCAN": "0.003 0.001 0.001", "LAK": "0.003 0.001 0.000", "HSE06": "0.003 0.001 0.001"}, "isotropic_coupling_MHz": {"r²SCAN": 92.4, "LAK": 74.4, "HSE06": 81.8}, "principal_values_MHz": {"r²SCAN": [90.1, 90.6, 96.5], "LAK": [72.0, 72.5, 78.7], "HSE06": [79.3, 79.8, 86.3]}}, {"nucleus": "¹¹⁵In of atom 12", "neighbours": "O at 2.07, 2.08, 2.15, 2.18 and 2.25 Å; nearest metal Zn at 2.97 Å", "from_the_defect_Å": 4.83, "in_the_perfect_film": "O at 2.08, 2.10, 2.20, 2.20, 2.27 and 2.27 Å; nearest metal Zn at 2.99 Å", "moved_from_there_Å": 0.16, "spin_in_s,_p_and_d": {"r²SCAN": "0.003 0.001 0.000", "LAK": "0.003 0.001 0.000", "HSE06": "0.003 0.001 0.000"}, "isotropic_coupling_MHz": {"r²SCAN": 89.5, "LAK": 70.9, "HSE06": 79.2}, "principal_values_MHz": {"r²SCAN": [88.2, 88.2, 92.0], "LAK": [69.6, 69.7, 73.4], "HSE06": [77.7, 77.8, 82.1]}}], "ESR_pattern's_standard_deviation_mT": {"whole": {"r²SCAN": 231.0, "LAK": 232.1, "HSE06": 257.5}, "without_the_nucleus_that_adds_most": {"r²SCAN": 17.5, "LAK": 13.5, "HSE06": 14.3}}, "run_times": ["r²SCAN single point with spin, and hyperfine couplings, in VASP (161 atoms): 1,331 s on 16 vCPUs (Intel Xeon).", "LAK single point with spin, and hyperfine couplings, in VASP (161 atoms): 3,517 s on 16 vCPUs (AMD EPYC).", "HSE06 single point with spin, and hyperfine couplings, in VASP (161 atoms): 5,379 s on 32 vCPUs (Intel Xeon)."]}